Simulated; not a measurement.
{"formula": "Sr2CaAl2P4", "space_group": "C2/m", "property": "spin–orbit splittings at the band edges", "method": {"name": "r²SCAN with spin–orbit coupling", "program": "dft", "known_error": "In our tests on 11 semiconductors with no atom heavier than tellurium, r²SCAN's split-off energies were typically 5% under the measured ones (in Carrier and Wei, arXiv:cond-mat/0403409), while its gaps are usually too narrow, and its spin splittings have had only one test against measurement (Sakano et al., arXiv:1205.3005)."}, "notes": ["The bands, and so the gap, were made self-consistent with spin–orbit coupling, with no atom moved.", "The crystal has an inversion, which with time reversal keeps every level twofold, so no band's spins are split.", "Coordinates of k are in the reciprocal axes of the conventional cell."], "values": {"r²SCAN_gap_without_the_coupling_eV": 0.71, "r²SCAN_gap_with_the_coupling_eV": 0.71, "valence_top_at": "near k = (0.99, 0.14, 0)", "conduction_bottom_at": "zone-boundary point k = (1, 0, 0)", "valence_spin_splitting_meV": 0, "valence_spin_splitting_coefficient_α_eV_Å": 0, "conduction_spin_splitting_meV": 0, "conduction_spin_splitting_coefficient_α_eV_Å": 0}, "structure": {"cell": {"a": 15.344, "b": 3.957, "c": 7.379, "beta": 110.17}, "sites": [["Sr", "4i", 0.1214, 0, 0.5407], ["Ca", "2a", 0, 0, 0], ["Al", "4i", 0.3286, 0, 0.0207], ["P", "4i", 0.2135, 0, 0.1871], ["P", "4i", 0.4729, 0, 0.2561]], "relaxed_in": "r²SCAN", "starting_structure": "a calculated one from the Alexandria database"}, "ground_state": {"method": "r²SCAN", "program": "dft", "energy_above_hull_meV_per_atom": 49, "magnetic_order": "none"}, "notes_on_the_results": {"notes": ["Without the coupling, neither edge is a threefold level that lies clear of the other bands, so no split-off energy is given.", "The remaining notes are on the crystal's structure and ground state.", "At its size, the gap in r²SCAN is typically 20 to 40% too narrow, by our tests, and can be under half the real one."]}, "run_times": {"this_property": ["r²SCAN+SOC single point with band energies (9 atoms, 80 k-points, with a search for the band edges over many further k-points): 16 s on 16 vCPUs (AMD EPYC)."]}}